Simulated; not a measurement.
{"formula": "Nb2CS", "space_group": "P6_3/mmc", "property": "electric field gradients and quadrupole couplings", "method": {"name": "r²SCAN", "program": "dft", "known_error": "In our tests on 74 crystals, 83 quadrupole couplings of various elements lay typically 10% from the measured ones, and within 25% four times in five, though small ones can be far off."}, "notes": ["The gradients are for atoms at rest. Vzz is the tensor's principal value of largest size. A coupling is the size of eQVzz/h, for the isotope's tabulated quadrupole moment Q (Stone, IAEA, INDC(NDS)-0833, 2021)."], "caution": "Some of these results are doubtful; see the notes after them.", "values": {"sites": {"Nb": {"Vzz_1e21_V_per_m2": 1.88, "asymmetry": 0.0, "Vzz_axis": "along c", "isotope": "93Nb", "quadrupole_coupling_size_MHz": 14.5, "highest_NQR_line_MHz": 2.42}, "C": {"Vzz_1e21_V_per_m2": 0.55, "asymmetry": 0.0}, "S": {"Vzz_1e21_V_per_m2": 3.37, "asymmetry": 0.0, "isotope": "33S", "quadrupole_coupling_size_MHz": 5.66, "highest_NQR_line_MHz": 2.83}}}, "structure": {"cell": {"a": 3.327, "c": 11.53}, "sites": [["Nb", "4f", "1/3", "2/3", 0.594], ["C", "2a", 0, 0, 0], ["S", "2c", "1/3", "2/3", 0.25]], "relaxed_in": "r²SCAN", "starting_structure": "a calculated one from the Materials Project"}, "ground_state": {"method": "r²SCAN", "program": "dft", "energy_above_hull_meV_per_atom": 17, "magnetic_order": "none"}, "notes_on_the_results": {"notes": ["By Löwdin's projections, Nb's d orbitals hold 4.12 electrons, and dxy + dx²−y² − (dxz + dyz)/2 − dz² is +0.08, with z along the axis of Vzz. These counts move charge from anions to cations, so they compare only between sites with like neighbours, and to about 0.03 electron. A positive imbalance makes Vzz more positive, but uneven p orbitals, which aren't counted, often outweigh it.", "At C and S, a coarser mesh of k-points may change the gradient by up to a quarter, or by 0.04 × 10²¹ V/m² where it is small."]}, "run_times": {"this_property": ["r²SCAN single point with electric field gradients (8 atoms, 4,375 k-points): 10 s on 16 vCPUs (AMD EPYC).", "r²SCAN single point with electric field gradients (8 atoms, 2,166 k-points): 20 s on 4 vCPUs (Intel Xeon).", "r²SCAN single point (8 atoms, 1,125 k-points): 13 s on 4 vCPUs (Intel Xeon).", "Together these used 4.9 vCPU-minutes."]}}